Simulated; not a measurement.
{"formula": "NdWO4Cl", "space_group": "C2/m", "property": "relaxed structure and formation energy", "method": {"name": "r²SCAN", "program": "our DFT code", "known_error": "On compounds of trivalent lanthanides with 4f in the core in our tests, it missed measured volumes by 1.5% and five formation enthalpies by 0.1 eV per atom on average. Its competing phases and elements may have used any of our builds. Put on one zero, their energies agreed within 0.13 meV per atom in nine of ten, but about one magnetic run in fifty ended in another state."}, "notes": ["A learned potential took the relaxation's first steps, and DFT finished it. No distortion of lower symmetry was looked for, except any that an order of spins or orbitals brings, so the crystal may be unstable against one.", "The values with spin–orbit coupling rest on a further run, with no atom moved. All the others leave it out. In our tests on six compounds, our DFT code and VASP differed by 0.01 eV per atom on average in the coupling's effect on the formation energy.", "The hull is built from a list of measured and predicted phases of these elements, in the same method. Most of those were relaxed by a learned potential and then loosely by DFT, which in a few left the potential's cell as it was.", "A label such as O1 counts that element's sites, in the structure's order.", "The formation energy is relative to double hcp Nd, bcc W, O₂ molecules and Cl₂ molecules.", "Our list of phases has no other structure of this formula, so none was compared.", "Nd is calculated as trivalent, with its 4f electrons held in the core, so their moment and levels are left out. Its PAW file is pslibrary's, regenerated with an added f projector that was set by agreement with VASP.", "Holding 4f in the core leaves false steps in formation energy from one lanthanide to the next. In our tests against measurement, and relative to La₂O₃, the sesquioxides in plain r²SCAN are bound too weakly by 0.4 eV for each Pr, 0.25 for Nd and 0.1 for Sm, and too strongly by up to 0.1 for Tb to Er and 0.2 for Tm. Gd's and Lu's, with 4f in the valence, are 0.15 and 0.2 too weak on that scale. The steps are smaller in alloys. The energy above the hull mostly cancels these steps. A frozen 4f shell overstates the lanthanides' contraction. In our r²SCAN tests against measured cells, insulators' volumes were typically 2% too large with Pr or Nd and 1 to 2% too small with Dy to Tm, against 0.5% too large with Y, La or Lu.", "The gap in r²SCAN is usually too narrow, but the 4f levels that are left out, above all Pr's and Tb's, can really lie inside a wide gap, and make the real one narrower still.", "Its values with spin–orbit coupling are our DFT code's without it, plus the changes that VASP finds in r²SCAN, since our DFT code can't add it with our PAW files that hold 4f electrons in the core."], "values": {"formation_energy_eV_per_atom": -2.82, "energy_above_hull_meV_per_atom": 0, "band_gap_eV": 3.75, "gap_is_direct": false, "least_direct_gap_eV": 4.11, "density_g_per_cm3": 5.37, "volume_Å3_per_atom": 18.88, "magnetic_order_without_4f_moments": "none", "formation_energy_with_spin_orbit_eV_per_atom": -2.802, "band_gap_with_spin_orbit_eV": 3.71, "least_direct_gap_with_spin_orbit_eV": 4.06, "dimensions_of_bonding": 3, "is_polar": false, "nearest_neighbours_Å": {"W–O": 1.76, "Nd–O": 2.4, "Nd–Cl": 2.81}, "neighbours": {"Nd": "6 O (4 at 2.40 and 2 at 2.66 Å) and 2 Cl at 2.81 and 2.84 Å [NdO₆Cl₂ triangular dodecahedron]", "W": "4 O (2 at 1.76 and 2 at 1.79 Å) [WO₄ tetrahedron, angles 101 to 112°]", "O1": "1 W at 1.76 Å and 1 Nd at 2.40 Å", "O2": "1 W at 1.76 Å and 1 Nd at 2.40 Å", "O3": "1 W at 1.79 Å and 2 Nd at 2.40 and 2.66 Å", "Cl": "2 Nd at 2.81 and 2.84 Å (106° apart)"}, "shortest_distances_of_other_pairs_Å": {"Nd–W": 3.41, "W–W": 3.99}, "lowest_mixture_of_other_formulas": [{"formula": "Nd3WO6Cl3", "space_group": "P6_3/m", "share_of_atoms": 0.619, "formation_energy_eV_per_atom": -3.129, "structure_is_by_analogy": true}, {"formula": "WO3", "space_group": "Pbcn", "share_of_atoms": 0.381, "formation_energy_eV_per_atom": -2.313, "structure_is_from": "the Materials Project"}], "energy_above_that_mixture_meV_per_atom": -2}, "structure": {"cell": {"a": 10.519, "b": 7.494, "c": 7.007, "beta": 106.9}, "sites": [["Nd", "4i", 0.2233, 0, 0.1161], ["W", "4i", 0.3632, 0, 0.7343], ["O", "4i", 0.2957, 0, 0.4735], ["O", "4i", 0.4618, 0, 0.2021], ["O", "8j", 0.1961, 0.3154, 0.1524], ["Cl", "4i", 0.0115, 0, 0.7622]], "relaxed_in": "r²SCAN", "before_relaxation": {"source": "a calculated one from the Open Quantum Materials Database", "space_group": "C2/m", "cell": {"a": 10.424, "b": 7.435, "c": 6.954, "beta": 107.23}, "sites": [["Nd", "4i", 0.2204, 0, 0.1098], ["W", "4i", 0.3627, 0, 0.731], ["O", "4i", 0.2933, 0, 0.4659], ["O", "4i", 0.4589, 0, 0.2025], ["O", "8j", 0.1984, 0.3131, 0.1547], ["Cl", "4i", 0.0089, 0, 0.7553]]}}, "notes_on_the_results": {"notes": ["Through its 6 O and 2 Cl, Nd shares edges with 3 Nd and 1 W, and corners with 4 W. Through its 4 O, W shares an edge with 1 Nd, and corners with 4 Nd.", "No moments survive from a start with parallel spins.", "The band gap is indirect, from Γ to the zone-boundary point k = (0, 0, 0.5). The least direct gap lies at a point near k = (0.06, 0, 0.14). Here k is in the reciprocal axes of the conventional cell.", "In VASP's r²SCAN, the gap with spin–orbit coupling is 3.71 eV, against 3.75 eV without it."]}, "run_times": {"relaxation_and_ground_state": ["The learned potential PET-OMat, first guess at the structure, which DFT may not use (14 atoms): 10 s on 4 vCPUs (Intel Xeon).", "Our DFT code, r²SCAN single point, 2 runs (14 atoms): 17 s (45 k-points, spin-polarised) and 18 s (144 k-points) on 4 vCPUs (Intel Xeon).", "Our DFT code, r²SCAN relaxation (14 atoms, 45 k-points, 7 steps): 15 s on 16 vCPUs (Intel Xeon).", "Our DFT code, r²SCAN single point with band energies (14 atoms, 45 k-points, bands at 60 k-points): 8 s on 16 vCPUs (Intel Xeon).", "Our DFT code, r²SCAN single point with band energies, 2 runs (14 atoms, 45 k-points): 13 s (bands at 20 k-points) and 13 s (bands at 15 k-points) on 4 vCPUs (Intel Xeon)."]}}